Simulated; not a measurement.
{"fragment": "cyclo[CH2CH2CH2CH2CH]", "formula": "C5H9", "face": "RuAl(110)", "about": "Part of a network of reactions for the thermal atomic layer deposition of RuAl on itself. The slab was cut from the crystal at rev-vdW-DF2's lattice (a = 2.993 Å), and is 6.3 Å thick, with its lowest 50% of atoms held and Al and Ru outermost. In rev-vdW-DF2 its surface energy is 42% above that of the lowest face that was tried, (100), at chemical potentials midway between those of the film's equilibria with its two neighbouring solids. In rev-vdW-DF2's tests of this slab with Cl, CO and an adatom, a finer k-mesh than the energies' moved an energy of adsorption by up to 0.007 eV (0.4%), a wider cell (where the site was the same) by 0.01 eV (0.6%), and more held layers by 0.05 eV (2.7%), where the percentages are of those energies' mean size. The clean slab has no moment in rev-vdW-DF2, but r²SCAN+rVV10 has a magnetic state that is 1 meV an atom lower, which isn't used.", "method": "Plane-wave PAW DFT. rev-vdW-DF2 made the structures and vibrations, from starts that learned potentials proposed, and r²SCAN+rVV10, optB88-vdW and RPBE are single points on those structures. optB88-vdW is close kin to rev-vdW-DF2, so their agreement shows little, and RPBE has no dispersion, so it binds large fragments too weakly. A star marks what is adsorbed. Each fragment is alone in its cell on a clean face, where a film that grows is crowded and rough. Energies are electronic, with no zero-point energy unless they say so. The slab is Al32Ru32, with its lowest 32 atoms held, in a cell of 1.01 nm² by 25 Å, with a dipole correction. Its k-mesh is 2×2 shifted for structures and 3×3 for energies, which are extrapolated from a Gaussian smearing of 0.2 eV. Each energy had a search for lower electronic states. rev-vdW-DF2's also tested for a magnet, and the other methods have spin only where it found one. Free molecules and solids were relaxed in rev-vdW-DF2 too, in cells and meshes of their own, and each method has one cutoff for them and the slab. Atoms count as bonded within 1.22 times the sum of their covalent radii plus 0.1 Å, and hollows of different stacking aren't told apart. Wavenumbers are with the slab held still, so by the reduced mass the stretch of a bond to one of its atoms is too low, by up to about half where that atom is much the lighter.", "search": "The learned potential PET-MAD relaxed 112 starts, which were made by docking it at random sites. It then tried 96 changes to the lowest. Another learned potential relaxed 144 more starts. DFT relaxed 5 of the proposed structures.", "known_errors": ["Against 9 binding energies of H, O and small molecules on Ru, Rh and Ir, derived from measurements, the mean absolute error was 0.33 eV (29% of the mean size) in rev-vdW-DF2, 0.49 (43%) in r²SCAN+rVV10, 0.33 (29%) in optB88-vdW and 0.29 (25%) in RPBE. In rev-vdW-DF2, all of them were too strong. RPBE's error is mostly that of NH₃ and two alkanes, which it binds too weakly or not at all. In rev-vdW-DF2, 7 differences between them of over 0.2 eV (0.61 on average) were 25% off, and 100% had the right sign. So rev-vdW-DF2 missed our pass mark (0.2 eV and 25%, with differences under 50% off and 85% right in sign). Trends between faces are barely tested. No measured case had a halogen, a precursor or a large ligand, or was on Mo or a compound.", "A random 75 early fragments were searched again, about three times as hard and from another seed. In rev-vdW-DF2 that found a state over 0.1 eV lower (3% of a mean formation energy) in 6 of them, by at most 0.8 eV. The larger ones among them had had about 50 to 65 starts on PET-MAD, where later ones have 112."], "first_starts_that_became_something_else_on_PET-MAD": {"cyclo[CH2CH2CH2CHCH]* + H*": 2, "cyclo[CCCH2CH2CH2]* + 3 H*": 1}, "formation_energy_eV": {"reaction": "5 CH4(g) → cyclo[CH2CH2CH2CH2CH]* + 5.5 H2(g)", "rev-vdW-DF2": 3.19, "r²SCAN+rVV10": 3.51, "optB88-vdW": 3.32, "RPBE": 4.96, "range": "1.77 eV, 47% of their mean size (0.32 eV without RPBE)", "signs": "agree"}, "in_rev-vdW-DF2": {"bonded": "C to 2 Ru; H to 1 Ru (×2); C to 1 Ru", "bonds_to_the_slab_Å": {"C1–Ru(s)": [2.23, 2.34], "H2–Ru(s)": [1.9], "C12–Ru(s)": [2.35], "H14–Ru(s)": [1.8]}, "own_bonds_Å": {"C1–H2": 1.17, "C1–C3": 1.55, "C3–C6": 1.53, "C6–C9": 1.53, "C1–C12": 1.51, "C9–C12": 1.54, "C12–H14": 1.23}, "bader_charge_e": -0.28, "bader_charges_e": {"C1": -0.29, "C3": 0.02, "C6": 0.04, "C9": 0.05, "C12": -0.05}, "work_function_eV": {"clean": 4.91, "with_it": 4.05}, "d_band_centre_of_the_bonded_atoms_when_clean_eV": -0.83, "largest_move_of_a_slab_atom_Å": 0.28, "wavenumbers_cm-1": "63 75 105 164 208 252 320 395 553 626 757 826 850 860 885 901 964 1015 1035 1070 1104 1133 1161 1209 1226 1265 1287 1298 1328 1420 1426 1438 1582 1750 2181 2853 2914 2929 2940 2971 2992 3002", "poses_and_their_eV_above_it_on_the_structures_mesh": [["C to 2 Ru; H to 1 Ru (×2); C to 1 Ru", 0.0], ["C to 1 Ru (×2); H to 1 Ru (×2)", 0.07], ["C to 2 Ru; H to 1 Ru (×2); C to 1 Ru", 0.12]], "structure_Å": "C1 0.00 0.00 1.88; H2 -1.05 -0.52 1.91; C3 0.98 -0.78 2.79; H4 1.59 -1.54 2.27; H5 0.38 -1.34 3.53; C6 1.83 0.29 3.48; H7 2.63 0.62 2.80; H8 2.30 -0.07 4.41; C9 0.83 1.42 3.72; H10 0.21 1.21 4.62; H11 1.30 2.40 3.87; C12 -0.10 1.38 2.50; H13 -1.13 1.72 2.68; H14 0.33 2.28 1.79; Ru(s) 0.55 1.39 0.23; Ru(s) -1.16 -0.91 0.06"}, "run_times": ["a search for a fragment's poses with the learned potential PET-MAD (78 atoms): 461 s on 16 vCPUs (Intel Xeon).", "relaxations with a learned potential, and not DFT (78 atoms): 14 s on one shared H100.", "rev-vdW-DF2 relaxation of a slab, 6 runs (64 to 78 atoms): 22 to 316 s each on 16 vCPUs (AMD EPYC, Intel Xeon).", "rev-vdW-DF2 single point on a slab, with a search for lower electronic states, 4 runs (64 to 78 atoms): 15 to 615 s each on 16 vCPUs (AMD EPYC, Intel Xeon).", "r²SCAN+rVV10 single point on a slab, with a search for lower electronic states, 2 runs (64 to 78 atoms): 202 to 350 s each on 16 vCPUs (Intel Xeon).", "optB88-vdW single point on a slab, with a search for lower electronic states, 2 runs (64 to 78 atoms): 29 to 30 s each on 16 vCPUs (AMD EPYC).", "RPBE single point on a slab, with a search for lower electronic states, 2 runs (64 to 78 atoms): 24 s each on 16 vCPUs (AMD EPYC).", "rev-vdW-DF2 force constants of an adsorbate by finite differences in the DFT code, 3 runs (78 atoms): 407 to 988 s each on 16 vCPUs (AMD EPYC, Intel Xeon)."]}